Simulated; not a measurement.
{"series": "on α-cristobalite SiO₂(101) with 4.9 single silanols per nm²: first TaCl₅ binds at O–H and loses Cl as HCl; then H₂O replaces the grafted group's Cl with OH, releasing HCl (four times); and in this step HfL₄ binds at the grafted group's O–H and loses L as HL", "what_changes": "the ligand L", "about": "These values are gathered from the members' own records, and the series may have further members that aren't given here. A pair of members is compared in the methods that have both. The methods disagree on it if two put it in opposite orders, each by more than any stated margin, and it's otherwise too close to tell if one is within that margin. Signs are counted likewise. A percentage is null where the mean size is within the margin. Agreement between methods doesn't show that they're right.", "quantities": [{"quantity": "the largest rise on the whole way from the reactants to the products, any desorption included, in eV", "methods_and_checks": ["Plane-wave PAW DFT on slabs in the DFT code, with no zero-point terms. A learned potential proposed the structures, r²SCAN+rVV10 converged them, and any other method is a single point on those. This sort of step missed our check against measurements. Against 4 measured apparent activation energies, of silanes with silica's OH and of water with Al–CH₃, with zero-point terms added, r²SCAN+rVV10 was off by 0.27 eV on average (31% of their mean size), and too low in 2. On the same structures the error was 0.26 eV (30%) in HSE06-D3(BJ), 0.28 eV (33%) in rev-vdW-DF2, 0.48 eV (56%) in RPBE. Of 5 differences over 0.3 eV between those cases, r²SCAN+rVV10 had the right sign in 3, and was off by 0.45 eV (55%) on average. One reference was measured in supercritical CO₂, and one is our slope through two measured rates. No barrier of a metal precursor, or on a nitride, was checked. As a rough test of energies, one molecule's ligand exchanges in r²SCAN+rVV10 released this share of a whole cycle's measured heat, which includes the film's condensation: 72% for Al₂O₃. RPBE has no dispersion term, so can put a state that dispersion binds, as it does a large adsorbed molecule, far too high. The methods' agreement is therefore also counted without it."], "members": [{"member": "Cl", "note": "Its own record lists a doubt. In such a lowest product the bridging O usually keeps an H, and the graft can gain a further bond to the surface, which the value includes.", "r²SCAN+rVV10": 1.22, "HSE06-D3(BJ)": 1.16, "rev-vdW-DF2": 1.03, "RPBE": 1.12, "ωB97M-V": 1.19}, {"member": "NMe₂", "note": "No saddle was found. Its own record lists a doubt. Its largest rise ends at a product far above its lowest. In such a lowest product the bridging O usually keeps an H, and the graft can gain a further bond to the surface, which the value includes.", "r²SCAN+rVV10": 0.82, "HSE06-D3(BJ)": 0.72, "rev-vdW-DF2": 0.7, "RPBE": 0.0, "ωB97M-V": 0.85}], "agreement": {"margin": 0.03, "all methods but RPBE": {"on_each_member's_sign": {"agree": 2, "disagree": 0}, "on_each_pair's_order": {"agree": 1, "disagree": 0}}, "all methods": {"on_each_member's_sign": {"agree": 1, "disagree": 0, "too_close_to_tell": 1}, "on_each_pair's_order": {"agree": 1, "disagree": 0}}, "HSE06-D3(BJ) against r²SCAN+rVV10": {"on_each_member's_sign": {"agree": 2, "disagree": 0}, "on_each_pair's_order": {"agree": 1, "disagree": 0}, "mean_difference": -0.08, "mean_absolute_difference_as_percent_of_the_mean_size": 7.8, "mean_absolute_difference_in_changes_between_members_as_percent_of_their_mean_size": 10.0}, "rev-vdW-DF2 against r²SCAN+rVV10": {"on_each_member's_sign": {"agree": 2, "disagree": 0}, "on_each_pair's_order": {"agree": 1, "disagree": 0}, "mean_difference": -0.155, "mean_absolute_difference_as_percent_of_the_mean_size": 15.2, "mean_absolute_difference_in_changes_between_members_as_percent_of_their_mean_size": 17.5}, "ωB97M-V against r²SCAN+rVV10": {"on_each_member's_sign": {"agree": 2, "disagree": 0}, "on_each_pair's_order": {"agree": 1, "disagree": 0}, "mean_difference": 0.0, "mean_absolute_difference_as_percent_of_the_mean_size": 2.9, "mean_absolute_difference_in_changes_between_members_as_percent_of_their_mean_size": 15.0}, "RPBE against r²SCAN+rVV10": {"on_each_member's_sign": {"agree": 1, "disagree": 0, "too_close_to_tell": 1}, "on_each_pair's_order": {"agree": 1, "disagree": 0}, "mean_difference": -0.46, "mean_absolute_difference_as_percent_of_the_mean_size": 45.1, "mean_absolute_difference_in_changes_between_members_as_percent_of_their_mean_size": 180.0}}}, {"quantity": "the reaction energy, in eV", "methods_and_checks": ["Plane-wave PAW DFT on slabs in the DFT code, with no zero-point terms. A learned potential proposed the structures, r²SCAN+rVV10 converged them, and any other method is a single point on those. This sort of step missed our check against measurements. Against 4 measured apparent activation energies, of silanes with silica's OH and of water with Al–CH₃, with zero-point terms added, r²SCAN+rVV10 was off by 0.27 eV on average (31% of their mean size), and too low in 2. On the same structures the error was 0.26 eV (30%) in HSE06-D3(BJ), 0.28 eV (33%) in rev-vdW-DF2, 0.48 eV (56%) in RPBE. Of 5 differences over 0.3 eV between those cases, r²SCAN+rVV10 had the right sign in 3, and was off by 0.45 eV (55%) on average. One reference was measured in supercritical CO₂, and one is our slope through two measured rates. No barrier of a metal precursor, or on a nitride, was checked. As a rough test of energies, one molecule's ligand exchanges in r²SCAN+rVV10 released this share of a whole cycle's measured heat, which includes the film's condensation: 72% for Al₂O₃. RPBE has no dispersion term, so can put a state that dispersion binds, as it does a large adsorbed molecule, far too high. The methods' agreement is therefore also counted without it."], "members": [{"member": "Cl", "note": "Its own record lists a doubt. In such a lowest product the bridging O usually keeps an H, and the graft can gain a further bond to the surface, which the value includes.", "r²SCAN+rVV10": -1.32, "HSE06-D3(BJ)": -1.35, "rev-vdW-DF2": -1.06, "RPBE": -0.13, "ωB97M-V": -1.48}, {"member": "NMe₂", "note": "Its own record lists a doubt. Its largest rise ends at a product far above its lowest. In such a lowest product the bridging O usually keeps an H, and the graft can gain a further bond to the surface, which the value includes.", "r²SCAN+rVV10": -2.19, "HSE06-D3(BJ)": -2.14, "rev-vdW-DF2": -1.9, "RPBE": -1.09, "ωB97M-V": -2.3}], "agreement": {"margin": 0.03, "all methods but RPBE": {"on_each_member's_sign": {"agree": 2, "disagree": 0}, "on_each_pair's_order": {"agree": 1, "disagree": 0}}, "all methods": {"on_each_member's_sign": {"agree": 2, "disagree": 0}, "on_each_pair's_order": {"agree": 1, "disagree": 0}}, "HSE06-D3(BJ) against r²SCAN+rVV10": {"on_each_member's_sign": {"agree": 2, "disagree": 0}, "on_each_pair's_order": {"agree": 1, "disagree": 0}, "mean_difference": 0.01, "mean_absolute_difference_as_percent_of_the_mean_size": 2.3, "mean_absolute_difference_in_changes_between_members_as_percent_of_their_mean_size": 9.2}, "rev-vdW-DF2 against r²SCAN+rVV10": {"on_each_member's_sign": {"agree": 2, "disagree": 0}, "on_each_pair's_order": {"agree": 1, "disagree": 0}, "mean_difference": 0.275, "mean_absolute_difference_as_percent_of_the_mean_size": 15.7, "mean_absolute_difference_in_changes_between_members_as_percent_of_their_mean_size": 3.4}, "ωB97M-V against r²SCAN+rVV10": {"on_each_member's_sign": {"agree": 2, "disagree": 0}, "on_each_pair's_order": {"agree": 1, "disagree": 0}, "mean_difference": -0.135, "mean_absolute_difference_as_percent_of_the_mean_size": 7.7, "mean_absolute_difference_in_changes_between_members_as_percent_of_their_mean_size": 5.7}, "RPBE against r²SCAN+rVV10": {"on_each_member's_sign": {"agree": 2, "disagree": 0}, "on_each_pair's_order": {"agree": 1, "disagree": 0}, "mean_difference": 1.15, "mean_absolute_difference_as_percent_of_the_mean_size": 65.2, "mean_absolute_difference_in_changes_between_members_as_percent_of_their_mean_size": 10.3}}}]}